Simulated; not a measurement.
{"formula": "LaCr2C2", "space_group": "Fddd", "property": "magnetic ground state among collinear orders", "method": {"name": "r²SCAN", "program": "dft", "known_error": "On metals of V to Ni other than oxides and halides in our tests, it told rightly whether a magnet has a net moment or is an antiferromagnet in 82 of 96, made strong magnets' net moments 14% too large on average, and gave moments to 13 of 22 that have no magnetic order. Its competing phases and elements may have used any of our builds. Put on one zero, their energies agreed within 0.13 meV per atom in nine of ten, but about one magnetic run in fifty ended in another state."}, "notes": ["The moments are spins alone, and a site's is that within a sphere whose radius is about 0.4 of its atom's shortest bond.", "r²SCAN puts the magnetic metals Cr, Fe and Co too low in energy beside many of their compounds, so one that has been made can seem unstable, most of all where that element is among its competing phases.", "Plain r²SCAN's moments in the antiferromagnetic metals that we tested were about right where the measured ones are large, but 1 to 2 μB too high where those are about 2 μB or less. Plain r²SCAN also gives moments, small or large, to many metals that have no magnetic order."], "caution": "Some of these results are doubtful; see the notes after them.", "structure": {"origin_choice": 2, "cell": {"a": 6.459, "b": 8.906, "c": 9.234}, "sites": [["La", "8a", 0.125, 0.125, 0.125], ["Cr", "16g", 0.125, 0.125, 0.4913], ["C", "16f", 0.125, 0.4335, 0.125]], "relaxed_in": "r²SCAN", "starting_structure": "a calculated one from the Alexandria database"}, "values": {"magnetic_order": "antiferromagnetic", "kind_of_order_is_decided_in_this_method": true, "net_moment_μB_per_formula_unit": 0.0, "site_moments_μB": {"Cr": [1.64, -1.64]}, "list_of_orders": [{"order": "the ground state's order (spins opposed in all of the Cr–Cr pairs at 2.50 Å, all at 2.74 Å and all at 4.91 Å)", "energy_meV_per_magnetic_atom": -23}, {"order": "parallel spins", "energy_meV_per_magnetic_atom": 0}, {"order": "spins opposed in all of the Cr–Cr pairs at 2.50 Å, half at 2.74 Å and none at 4.91 Å", "energy_meV_per_magnetic_atom": 48}, {"order": "spins opposed in none of the Cr–Cr pairs at 2.50 Å, half at 2.74 Å and all at 4.91 Å", "energy_meV_per_magnetic_atom": 59}]}, "ground_state": {"method": "r²SCAN", "program": "dft", "energy_above_hull_meV_per_atom": 94}, "notes_on_the_results": {"notes": ["By their coarse meshes of k-points, the list's energies can be several meV off.", "Spins are opposed in all of the Cr–Cr pairs at 2.47 Å and in all at 2.76 Å. The spins form alternating (011) layers, 1.5 to 1.7 Å apart.", "This is the lowest state found from 17 collinear starts. The list's distances and energies, per Cr, are from rougher runs with fewer k-points, on the structure relaxed from parallel spins. With the two compared states relaxed and with the full k-points, this state lies 33 meV per Cr below parallel spins. The list leaves out further states, from +63 up."]}}